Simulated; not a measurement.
{"formula": "TiPtCuIn", "space_group": "F-43m", "property": "relaxed structure and formation energy", "method": {"name": "r²SCAN", "program": "dft", "known_error": "On alloys and other crystals with few anions or none in our tests, it missed measured formation enthalpies by 0.05 eV per atom and volumes by 1.5% on average. Its competing phases and elements may have used any of our builds. Put on one zero, their energies agreed within 0.13 meV per atom in nine of ten, but about one magnetic run in fifty ended in another state."}, "notes": ["A learned potential took the relaxation's first steps, and DFT finished it. No distortion of lower symmetry was looked for, except any that an order of spins or orbitals brings, so the crystal may be unstable against one.", "The values with spin–orbit coupling rest on a further run, with no atom moved. All the others leave it out.", "The hull is built from a list of measured and predicted phases of these elements, in the same method. Most of those were relaxed by a learned potential and then loosely by DFT, which in a few left the potential's cell as it was.", "In our tests the cohesive energies of 22 transition metals missed by 0.4 eV per atom on average, and a compound carries its elements' errors in proportion.", "The states at the Fermi level are averaged over about 0.1 eV.", "The formation energy is relative to ω-Ti (lower in r²SCAN than its usual form), fcc Pt, fcc Cu and tetragonal In.", "Our list of phases has no other structure of this formula, so none was compared."], "values": {"formation_energy_eV_per_atom": -0.533, "energy_above_hull_meV_per_atom": 27, "cohesive_energy_eV_per_atom": 4.7, "band_gap_eV": 0.0, "states_at_fermi_level_per_eV_per_atom": 0.4, "unenhanced_sommerfeld_coefficient_mJ_per_K2_per_mol_of_atoms": 0.94, "density_g_per_cm3": 11.06, "volume_Å3_per_atom": 15.81, "magnetic_order": "none", "formation_energy_with_spin_orbit_eV_per_atom": -0.526, "band_gap_with_spin_orbit_eV": 0.0, "states_at_fermi_level_with_spin_orbit_per_eV_per_atom": 0.41, "dimensions_of_bonding": 3, "is_polar": false, "nearest_neighbours_Å": {"Pt–In": 2.74, "Ti–Cu": 2.74, "Ti–Pt": 2.74}, "neighbours": {"Ti": "4 Pt at 2.74 Å, 4 Cu at 2.74 Å and 6 In at 3.16 Å", "Pt": "4 In at 2.74 Å, 4 Ti at 2.74 Å and 6 Cu at 3.16 Å", "Cu": "4 Ti at 2.74 Å, 4 In at 2.74 Å and 6 Pt at 3.16 Å", "In": "4 Pt at 2.74 Å, 4 Cu at 2.74 Å and 6 Ti at 3.16 Å"}, "lowest_mixture_of_other_formulas": [{"formula": "Ti2Pt2In", "space_group": "P4_2/mnm", "share_of_atoms": 0.547, "formation_energy_eV_per_atom": -0.87, "structure_is_by_analogy": true}, {"formula": "Cu", "share_of_atoms": 0.25}, {"formula": "Ti2In5", "space_group": "P4/mbm", "share_of_atoms": 0.109, "formation_energy_eV_per_atom": -0.251, "structure_is_from": "the Materials Project"}, {"formula": "PtIn2", "space_group": "Fm-3m", "share_of_atoms": 0.094, "formation_energy_eV_per_atom": -0.608, "structure_is_from": "the Materials Project"}], "energy_above_that_mixture_meV_per_atom": 27}, "structure": {"cell": {"a": 6.324}, "sites": [["Ti", "4a", 0, 0, 0], ["Pt", "4c", 0.25, 0.25, 0.25], ["Cu", "4d", 0.75, 0.75, 0.75], ["In", "4b", 0.5, 0.5, 0.5]], "relaxed_in": "r²SCAN", "before_relaxation": {"source": "a calculated one from the Open Quantum Materials Database", "space_group": "F-43m", "cell": {"a": 6.367}, "sites": [["Ti", "4a", 0, 0, 0], ["Pt", "4c", 0.25, 0.25, 0.25], ["Cu", "4d", 0.75, 0.75, 0.75], ["In", "4b", 0.5, 0.5, 0.5]]}}, "notes_on_the_results": {"notes": ["No lower state came from starting with parallel or opposed spins."]}, "run_times": {"relaxation_and_ground_state": ["The learned potential PET-MAD, first guess at the structure, which DFT may not use (4 atoms): 12 s on 4 vCPUs (AMD EPYC).", "r²SCAN single point, 7 runs: from 5 s (4 atoms, 8×8×8 k-mesh, light settings) to 17 s (8 atoms, 256 k-points, spin-polarised, light settings) on 4 vCPUs (AMD EPYC), summing to 65 s.", "r²SCAN relaxation, 2 runs (4 atoms): 10 s (9×9×9 k-mesh, 5 steps) and 12 s (15×15×15 k-mesh, 2 steps) on 4 vCPUs (AMD EPYC).", "r²SCAN single point with band energies (4 atoms, 9×9×9 k-mesh, bands at 132 k-points): 9 s on 4 vCPUs (AMD EPYC).", "r²SCAN single point with density of states (4 atoms, 13×13×13 k-mesh): 11 s on 4 vCPUs (AMD EPYC).", "r²SCAN+SOC single point with density of states (4 atoms, 13×13×13 k-mesh): 13 s on 16 vCPUs (AMD EPYC).", "Together these used 11 vCPU-minutes."]}}